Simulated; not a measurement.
{"formula": "BaB6", "space_group": "Pm-3m", "property": "the band gap in LAK, TASK, mTASK or HLE17, semilocal stand-ins for a hybrid", "method": {"name": "a meta-GGA made for gaps, starting from the crystal as relaxed in r²SCAN", "program": "VASP 6.6.1", "settings": {"functional": "HLE17"}, "run_in": "HLE17", "in_general": "Each meta-GGA is self-consistent on the ground state's structure and magnetic order, without spin–orbit coupling. In our tests against measured gaps, mean errors for s–p semiconductors and wide-gap insulators were: TASK +0.1 and −0.5 eV, mTASK +0.4 and +0.5, LAK −0.2 and −2.4, HLE17 −0.3 and −1.7, and r²SCAN −0.6 and −2.5. All were low for oxides with empty d shells, and TASK averaged −0.7 in oxides and fluorides. VASP gives the levels, and our own scripts find the band edges. Any check in GPAW calls Libxc through a wrapper of our own for LAK and HLE17, and makes some of its PAW files afresh.", "caveats": ["HLE17's authors scaled its exchange and correlation empirically, partly to match semiconductors' measured band gaps, and this crystal may have been among those used."]}, "values": {"band_gap_in_HLE17_in_eV": 0.38, "excess_of_the_least_direct_gap_over_the_band_gap_in_HLE17_in_eV": 0}, "structure": {"cell": {"a": 4.268}, "sites": [["Ba", "1a", 0, 0, 0], ["B", "6f", 0.2058, 0.5, 0.5]], "relaxed_in": "r²SCAN", "starting_structure": "a measured one from the Crystallography Open Database"}, "notes_on_the_results": {"notes": ["Band gap in HLE17, by VASP, on the structure that r²SCAN gave: 0.38 eV, direct, at X.", "Band gap in r²SCAN itself, by our DFT code in the ground state: none, or under 0.05 eV, as the valence and conduction bands touch or nearly do. Both edges are at X. The bands cross or nearly do, for instance at X."]}, "run_times": {"this_calculation": ["VASP, HLE17 ground state and band-edge search (7 atoms, 256 k-points): 69 s on 16 vCPUs (Intel Xeon)."]}}